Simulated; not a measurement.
{"formula": "NaBC4O8", "space_group": "Cmcm", "property": "relaxed structure and formation energy", "method": {"name": "r²SCAN", "program": "dft", "known_error": "On oxides and halides in our tests, it missed measured formation enthalpies by 0.07 eV per atom and volumes by 1% on average. Its competing phases and elements may have used any of our builds. Put on one zero, their energies agreed within 0.13 meV per atom in nine of ten, but about one magnetic run in fifty ended in another state."}, "notes": ["A learned potential took the relaxation's first steps, and DFT finished it. No distortion of lower symmetry was looked for, except any that an order of spins or orbitals brings, so the crystal may be unstable against one.", "The hull is built from a list of measured and predicted phases of these elements, in the same method. Most of those were relaxed by a learned potential and then loosely by DFT, which in a few left the potential's cell as it was.", "A label such as C1 counts that element's sites, in the structure's order.", "Our list of phases has no other structure of this formula, so none was compared.", "The gap in r²SCAN is typically 20 to 30% too narrow, by our tests."], "structure": {"cell": {"a": 8.075, "b": 10.301, "c": 7.795}, "sites": [["Na", "4c", 0, 0.068, 0.25], ["B", "4c", 0, 0.5671, 0.25], ["C", "8f", 0, 0.2247, 0.652], ["C", "8g", 0.0948, 0.3587, 0.25], ["O", "8f", 0, 0.1288, 0.5632], ["O", "8f", 0, 0.3465, 0.5997], ["O", "8g", 0.1458, 0.48, 0.25], ["O", "8g", 0.1793, 0.2621, 0.25]], "relaxed_in": "r²SCAN", "before_relaxation": {"source": "a measured one from the Crystallography Open Database", "space_group": "Cmcm", "cell": {"a": 8.128, "b": 10.34, "c": 7.821}, "sites": [["Na", "4c", 0, 0.0682, 0.25], ["B", "4c", 0, 0.5727, 0.25], ["C", "8f", 0, 0.222, 0.6516], ["C", "8g", 0.0949, 0.3612, 0.25], ["O", "8f", 0, 0.1269, 0.5642], ["O", "8f", 0, 0.344, 0.5993], ["O", "8g", 0.144, 0.4827, 0.25], ["O", "8g", 0.1756, 0.2655, 0.25]]}}, "values": {"formation_energy_eV_per_atom": -1.518, "energy_above_hull_meV_per_atom": 82, "cohesive_energy_eV_per_atom": 5.84, "band_gap_eV": 4.04, "gap_is_direct": false, "least_direct_gap_eV": 4.09, "density_g_per_cm3": 2.15, "volume_Å3_per_atom": 11.58, "magnetic_order": "none", "dimensions_of_bonding": 3, "is_polar": false, "nearest_neighbours_Å": {"C–O": 1.21, "B–O": 1.47, "Na–O": 2.47}, "neighbours": {"Na": "8 O (6 at 2.47 to 2.52 and 2 at 3.00 Å) [NaO₈ triangular dodecahedron]", "B": "4 O (2 at 1.47 and 2 at 1.48 Å)", "C1 and C2": "2 O at 1.21 to 1.32 Å (127° apart) and 1 C at 1.53 Å", "O1": "1 C at 1.21 Å and 2 Na at 2.50 and 2.52 Å", "O2": "1 C at 1.32 Å and 1 B at 1.47 Å (C–O–B 109°)", "O3": "1 C at 1.32 Å, 1 B at 1.48 Å (C–O–B 109°) and 1 Na at 3.00 Å", "O4": "1 C at 1.21 Å and 1 Na at 2.47 Å"}, "shortest_distances_of_other_pairs_Å": {"Na–C": 3.09}, "lowest_mixture_of_other_formulas": [{"formula": "CO2", "space_group": "Pa-3", "share_of_atoms": 0.482, "formation_energy_eV_per_atom": -1.365, "structure_is_from": "the Materials Project"}, {"formula": "Na2C2O5", "space_group": "P-1", "share_of_atoms": 0.241, "formation_energy_eV_per_atom": -1.72, "structure_is_from": "our own calculations"}, {"formula": "Na2B8O13", "space_group": "P2_1/c", "share_of_atoms": 0.205, "formation_energy_eV_per_atom": -2.567, "structure_is_from": "the Materials Project"}, {"formula": "C", "share_of_atoms": 0.071}], "energy_above_that_mixture_meV_per_atom": 82}, "measured": ["Measured at 295 K: a = 8.128 Å, b = 10.340 Å and c = 7.821 Å (Zavalij et al., Acta Crystallographica B, 2003; COD 2104020). The relaxed volume is 1.4% smaller. In the measured cell, the relaxed fractional coordinates put every atom within 0.06 Å of its measured place.", "Measured: volume 11.74 Å³/atom (295 K, diffraction)."], "notes_on_the_results": {"notes": ["Through its 8 O, Na shares edges with 2 Na, and corners with 2 B. Through its 4 O, B shares corners with 2 Na. That count leaves out C.", "The formation energy is relative to bcc Na, α-rhombohedral B, graphite and O₂ molecules.", "The relaxed crystal is itself among the listed phases, one from the Materials Project, and the Materials Project or the COD lists a sample in its space group.", "No moments survive from a start with parallel spins.", "The band gap is indirect, from a point near k = (0, 0.4, 0) to a point near k = (0, 0, 0.42). The least direct gap lies at a point near k = (0, 0, 0.3). Here k is in the reciprocal axes of the conventional cell."]}, "run_times": {"relaxation_and_ground_state": ["r²SCAN single point (28 atoms, 32 k-points, spin-polarised): 18 s on 4 vCPUs (AMD EPYC).", "r²SCAN relaxation, 2 runs (28 atoms): 11 s (128 k-points, 2 steps) and 14 s (32 k-points, 8 steps) on 16 vCPUs (AMD EPYC).", "r²SCAN single point with band energies, 2 runs (28 atoms, 32 k-points): 7 s (bands at 25 k-points) and 8 s (bands at 59 k-points) on 16 vCPUs (AMD EPYC).", "r²SCAN single point with band energies (28 atoms, 32 k-points, bands at 7 k-points): 15 s on 4 vCPUs (AMD EPYC).", "Together these used 13 vCPU-minutes."]}}